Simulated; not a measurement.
{"formula": "YIn2IO8", "space_group": "Cmmm", "property": "refractive index and optical absorption", "method": {"name": "r²SCAN by independent particles, moved to HSE06's gap, without excitons, local fields, phonons or spin–orbit coupling", "program": "dft", "known_error": "In our tests on 54 crystals with direct gaps over 1.2 eV, it missed the refractive index measured below the gap by 3% on average, while Abbe numbers were about a quarter too high, and absorption near the edge was often only half the measured."}, "notes": ["The onsets share the error of HSE06's gap. In our tests on 31 oxides and halides of Zn, Cd, Ga, In, Ge, Sn or Sb, HSE06's gap was nearly always narrower than the measured one, by 0.55 eV on average.", "The remaining notes are on the crystal's structure and ground state.", "The gap of an oxide of Zn, Cd, In or tetravalent Sn in r²SCAN is often half the real one."], "caution": "Some of these results are doubtful; see the notes after them.", "structure": {"cell": {"a": 6.83, "b": 6.9, "c": 6.655}, "sites": [["Y", "2a", 0, 0, 0], ["In", "4l", 0, 0.5, 0.2492], ["I", "2d", 0, 0, 0.5], ["O", "4g", 0.3118, 0, 0], ["O", "4h", 0.2811, 0, 0.5], ["O", "8n", 0, 0.1837, 0.2922]], "relaxed_in": "r²SCAN", "starting_structure": "a calculated one from the Alexandria database"}, "values": {"refractive_index_at_long_wavelengths": 1.98, "electronic_permittivity": 3.93, "refractive_index_at_589_nm": 2.05, "refractive_index_at_589_nm_by_polarisation": {"along a": 2.06, "along b": 2.03, "along c": 2.07}, "birefringence_at_long_wavelengths": 0.067, "birefringence_at_589_nm": 0.046, "abbe_number": null, "onset_of_direct_absorption_at_1_per_μm_eV": 2.85, "onset_above_band_gap_eV": 1.05, "onset_of_direct_absorption_at_10_per_μm_eV": 4.06, "direct_absorption_at_589_nm_per_μm": 0.7, "efficiency_of_an_ideal_solar_cell_0.5_μm_thick_by_direct_absorption_percent": 12.7}, "ground_state": {"method": "r²SCAN", "program": "dft", "energy_above_hull_meV_per_atom": 63, "magnetic_order": "none"}, "notes_on_the_results": {"notes": ["Every transition is moved up by 0.98 eV, which makes the least direct gap 1.87 eV, as in HSE06. The band gap in HSE06 is 1.80 eV, and without phonons nothing is absorbed between the two.", "The transition across r²SCAN's least direct gap, at Γ, is weak: its Kane energy 2|p|²/m is 0.22 eV, as a mean over polarisations (0.66 along a, 0.00 along b and 0.00 along c). The first transition at that point whose mean Kane energy is 1 eV or more lies 0.96 eV higher.", "Direct absorption that is under 1 per μm, but can still matter in a thick piece, begins at the least direct gap of 1.87 eV.", "Some polarisation reaches 1 per μm at 1.90 eV, and at 3.25 eV all of them do, a spread of 1.35 eV. By axis, it is first reached at 1.90 eV along a, 2.83 eV along b and 3.25 eV along c. In between, the strongest absorption falls back to 0.92 per μm, at 2.82 eV.", "Up to 9 eV, the mean ε₂, smoothed by 0.1 eV, has peaks of 1.9 at 5.0 eV and 1.8 at 7.0 eV.", "Light of 589 nm lies above the direct gap, so the index there is the real part of a complex one, which we haven't tested and which can change fast with the wavelength. The mean index rises by 0.0125 from 656 to 486 nm, for an Abbe number of 84.2, which doesn't count, since the crystal absorbs at or near those wavelengths.", "Sunlight (AM1.5G) offers 19.6 mA/cm² above the band gap of 1.80 eV, of which a film 500 nm thick on a mirror, with no reflection at its front, absorbs 9.3 by direct transitions. With only the radiative loss of a perfect absorber with that gap, a film's efficiency would be 12.7%. That is as uncertain as the absorption near the edge.", "The shift exceeds the gap that it corrects, so the strength of the absorption near the edge is uncertain. If p, d or f levels of I form a band edge, spin–orbit coupling mixes them, which can brighten a weak or forbidden transition, though not one that parity forbids, and can shrink the spread between polarisations."]}, "run_times": {"this_property": ["HSE06 single point with band energies (12 atoms, 108 k-points, bands at 2 k-points): 26 s on 16 vCPUs (Intel Xeon).", "r²SCAN single point with independent-particle optics (12 atoms, 200 k-points, 100-point k-mesh for the optics, 91 bands, k·p interpolation between the k-points): 53 s on 4 vCPUs (Intel Xeon).", "r²SCAN single point with independent-particle optics (12 atoms, 200 k-points, 1 k-point for the optics, 21 empty bands): 25 s on 4 vCPUs (Intel Xeon).", "Together these used 12 vCPU-minutes."]}}